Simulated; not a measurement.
{"formula": "K3ZnMn2F9", "space_group": "P-3m1", "property": "band gap", "method": {"name": "HSE06, without phonons or spin–orbit coupling", "program": "dft"}, "notes": ["Excitations within a partly filled d shell can absorb light far below this gap.", "The remaining notes are on the crystal's structure and ground state.", "r²SCAN+U can choose the wrong magnetic order, or give one to a crystal that really has none."], "values": {"band_gap_eV": 4.94, "gap_type": "direct", "valence_top_at": "Γ", "conduction_bottom_at": "Γ", "least_direct_gap_eV": 4.94, "sizes_of_the_largest_moments_within_atomic_spheres_μB": {"Mn": 4.24}}, "structure": {"cell": {"a": 5.86, "c": 7.18}, "sites": [["K", "1a", 0, 0, 0], ["K", "2d", "1/3", "2/3", 0.3339], ["Zn", "1b", 0, 0, 0.5], ["Mn", "2d", "1/3", "2/3", 0.8284], ["F", "3e", 0.5, 0, 0], ["F", "6i", 0.1632, 0.8368, 0.662]], "relaxed_in": "r²SCAN+U (U = 1.7 eV on Mn)", "starting_structure": "a calculated one from the Alexandria database"}, "ground_state": {"method": "r²SCAN+U", "program": "dft", "energy_above_hull_meV_per_atom": 2, "band_gap_eV": 3.84, "magnetic_order": "antiferromagnetic"}, "notes_on_the_results": {"notes": ["The valence bands are as high at L, to within 0.01 eV."], "on_the_method": {"known_error": "We have no test on such salts of divalent manganese, and in our tests on ten ionic halides without moments, to which it gave 4 to 6 eV, HSE06 was 1.1 to 2.6 eV narrower than the measured band gap."}}, "run_times": {"this_property": ["HSE06 single point with band energies (15 atoms, 36 k-points, bands at 3 k-points, spin-polarised): 86 s on 16 vCPUs (Intel Xeon)."]}}